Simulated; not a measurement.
{"property": "energy of a planar fault", "host": "GaAs", "host_structure": "wurtzite", "fault": "I3 (T2) stacking fault on (0 0 0 1)", "series": ["The I3 (T2) stacking fault on (0 0 0 1) in wurtzite crystals", "Planar faults in wurtzite GaAs"], "definition": "The energy is the excess over the perfect crystal, for each unit of the fault's area. A negative energy means that the faulted crystal lies below the perfect one.", "method": "r²SCAN in our DFT code, with plane waves and PAW, in a periodic cell of 32 atoms with no vacuum, and one fault in its 53 Å. The stacking defines the structure, so none was searched for. The atoms and the cell relaxed along the normal, keeping the threefold symmetry. The plane waves faded out smoothly about a cutoff of 390 eV, with Gaussian smearing of 0.01 eV, and energies are taken to zero width. It was relaxed on 7×7×1 k-points, and its energy is on 12×12×1. Our DFT code's search for lower electronic states ran on each final structure, and included magnetic ones. HSE06, PBEsol and LDA repeated it as single points on r²SCAN's structures, at 300, 300 and 300 eV. The structures were scaled by 0.998 for PBEsol and 0.989 for LDA, which brings the pure host to that functional's own volume. HSE06 took the coarser mesh, and its energies add r²SCAN's change from that to the finer one. TASK gave band edges alone. As one of a random few per cent, r²SCAN's single points were repeated in VASP 6.6.1, at 520 eV and from our DFT code's moments, on the coarser mesh and with our DFT code's change to the finer one added. There is no spin–orbit coupling, and no vibration or temperature. Neighbours are listed out to 2.99 Å, or to 1.22 times the nearest one's distance if that is more.", "known_errors": "Against measured intrinsic, I2 and single Shockley faults in 20 semiconductors, the median error was 10% (6 mJ/m²) in r²SCAN, 11% in HSE06, 18% in PBEsol and 29% in LDA. r²SCAN missed by a factor of 1.7 to 4.6 in ZnO, where it was low, and in GaN, InN, BeO, ZnS and ZnSe, where it was high. Other stackings' energies weren't checked. Cells half as long again moved 14 faults' energies by 1.2 mJ/m² (0.5%) on average, and at most by 9 (2.5%).", "fault_energy_mJ_per_m2": {"r2SCAN": -57.2, "HSE06": -49.8, "PBEsol": -54.4, "LDA": -58.7, "r2SCAN in VASP": -52.8}, "agreement": "The methods agree on the sign. They span 8.9, or 16% of their mean size.", "band_edges": {"about": "These are one-electron levels of the repeated cell, with no exciton. Each shift is from the perfect crystal's edge, aligned by the atoms' potentials midway between faults, and a narrowing over the gap means that the bands overlap. r²SCAN looked for the edges at the crystal's valleys and along lines of the plane's zone, and the other functionals took its best k-points, which are in the cell's first two reciprocal vectors. A share is a level's within 9 Å of a fault's middle, where 38% of the atoms lie. A level that the fault binds weakly or repels depends on the faults' spacing, and on the field that their steps of potential leave between them. A shift away from the gap comes from the repetition, and a lone fault has none. Against 12 measured falls of an exciton's energy at stacking faults, HSE06's narrowing had a median error of 23% (0.03 eV). It was within 15% for six of seven faults in 4H-SiC and 78% too large for the (4,1) fault, and 31 to 52% too small in GaN, ZnO and GaAs. Other boundaries' levels weren't checked. Cells half as long again moved five narrowings by 0.02 eV (14%) on average, and more than doubled 3C-SiC's, which is polar.", "HSE06": {"perfect_gap_eV": 1.354, "narrowing_eV": 0.0, "last_filled_level": {"shift_eV": -0.009, "share_near_a_fault": 0.21, "k_in_the_plane": [0.0, 0.0]}, "first_empty_level": {"shift_eV": -0.009, "share_near_a_fault": 0.4, "k_in_the_plane": [0.0, 0.0]}}, "r2SCAN": {"perfect_gap_eV": 0.964, "narrowing_eV": 0.001, "last_filled_level": {"shift_eV": -0.008, "share_near_a_fault": 0.22, "k_in_the_plane": [0.0, 0.0]}, "first_empty_level": {"shift_eV": -0.009, "share_near_a_fault": 0.4, "k_in_the_plane": [0.0, 0.0]}}, "TASK": {"perfect_gap_eV": 1.676, "narrowing_eV": -0.002, "last_filled_level": {"shift_eV": -0.008, "share_near_a_fault": 0.23, "k_in_the_plane": [0.0, 0.0]}, "first_empty_level": {"shift_eV": -0.006, "share_near_a_fault": 0.4, "k_in_the_plane": [0.0, 0.0]}}, "agreement_on_the_narrowing": "Every method is within 0.01 of zero."}, "rise_in_an_electron's_potential_energy_across_the_fault_towards_the_cation_face_eV": {"r2SCAN": 0.001, "HSE06": -0.004, "PBEsol": 0.003, "LDA": 0.007}, "at_the_fault_r2SCAN": {"energy_for_each_cell_of_the_plane_meV": -49.4, "area_of_that_cell_ang2": 13.82, "on_the_coarser_mesh_mJ_per_m2": -56.7, "expansion_along_the_normal_ang": -0.037, "before_relaxing_mJ_per_m2": -55.2, "layers_by_cubic_or_hexagonal_stacking": "hhhhhhhchchhhhhh", "nearest_inequivalent_atoms": [{"element": "As", "height_ang": -5.34, "stacking": "hexagonal", "neighbours_ang": "3 Ga at 2.449, 1 Ga at 2.465", "bader_charge_e": -0.77}, {"element": "Ga", "height_ang": -4.51, "stacking": "cubic", "neighbours_ang": "4 As at 2.450", "bader_charge_e": 0.78}, {"element": "As", "height_ang": -2.06, "stacking": "cubic", "neighbours_ang": "4 Ga at 2.450", "bader_charge_e": -0.77}, {"element": "Ga", "height_ang": -1.23, "stacking": "hexagonal", "neighbours_ang": "3 As at 2.450, 1 As at 2.466", "bader_charge_e": 0.77}, {"element": "As", "height_ang": 1.23, "stacking": "hexagonal", "neighbours_ang": "3 Ga at 2.449, 1 Ga at 2.466", "bader_charge_e": -0.77}, {"element": "Ga", "height_ang": 2.06, "stacking": "cubic", "neighbours_ang": "4 As at 2.450", "bader_charge_e": 0.78}, {"element": "As", "height_ang": 4.51, "stacking": "cubic", "neighbours_ang": "4 Ga at 2.450", "bader_charge_e": -0.77}, {"element": "Ga", "height_ang": 5.34, "stacking": "hexagonal", "neighbours_ang": "3 As at 2.450, 1 As at 2.465", "bader_charge_e": 0.77}]}, "perfect_crystal_r2SCAN": {"space_group": "P6_3mc (186)", "unstrained_cell_to_which_the_indices_refer": {"a_ang": 3.994, "b_ang": 3.994, "c_ang": 6.589, "alpha": 90.0, "beta": 90.0, "gamma": 120.0}, "bulk_modulus_at_fixed_shape_and_sites_GPa": 72, "unstrained_gap_eV": 0.96, "atoms": [{"element": "As", "neighbours_ang": "3 Ga at 2.451, 1 Ga at 2.463", "bader_charge_e": -0.78}, {"element": "Ga", "neighbours_ang": "3 As at 2.451, 1 As at 2.463", "bader_charge_e": 0.78}]}, "structure_r2SCAN": {"space_group": "P3m1 (156)", "cell_ang": [[3.994, 0.0, 0.0], [1.997, 3.459, 0.0], [0.0, 0.0, 52.674]], "atoms_ang": ["Ga 0.000 0.000 0.018", "As 0.000 0.000 2.481", "Ga 1.997 1.153 3.312", "As 1.997 1.153 5.775", "Ga 0.000 0.000 6.607", "As 0.000 0.000 9.070", "Ga 1.997 1.153 9.901", "As 1.997 1.153 12.364", "Ga 0.000 0.000 13.195", "As 0.000 0.000 15.659", "Ga 1.997 1.153 16.490", "As 1.997 1.153 18.953", "Ga 0.000 0.000 19.784", "As 0.000 0.000 22.249", "Ga 1.997 1.153 23.074", "As 1.997 1.153 25.525", "Ga 3.994 2.306 26.353", "As 3.994 2.306 28.820", "Ga 1.997 1.153 29.645", "As 1.997 1.153 32.096", "Ga 0.000 0.000 32.924", "As 0.000 0.000 35.389", "Ga 1.997 1.153 36.220", "As 1.997 1.153 38.683", "Ga 0.000 0.000 39.514", "As 0.000 0.000 41.977", "Ga 1.997 1.153 42.808", "As 1.997 1.153 45.272", "Ga 0.000 0.000 46.103", "As 0.000 0.000 48.566", "Ga 1.997 1.153 49.397", "As 1.997 1.153 51.861"]}, "run_times": ["r²SCAN relaxation of the perfect crystal, in our DFT code (4 atoms): 16 s on 8 vCPUs (AMD EPYC).", "r²SCAN relaxation of a fault, with single points of it and of the perfect crystal, in our DFT code (32 atoms): 188 s on 16 vCPUs (Intel Xeon).", "HSE06 single points on r²SCAN's structures, in our DFT code (32 atoms): 483 s on 16 vCPUs (AMD EPYC).", "PBEsol search for the perfect crystal's volume, in our DFT code (4 atoms): 12 s on 8 vCPUs (Intel Xeon).", "PBEsol single points on r²SCAN's structures, in our DFT code (32 atoms): 52 s on 16 vCPUs (AMD EPYC).", "LDA search for the perfect crystal's volume, in our DFT code (4 atoms): 10 s on 8 vCPUs (Intel Xeon).", "LDA single points on r²SCAN's structures, in our DFT code (32 atoms): 201 s on 16 vCPUs (AMD EPYC).", "TASK single points on r²SCAN's structures, in our DFT code (32 atoms): 252 s on 16 vCPUs (Intel Xeon)."]}